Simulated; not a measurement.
{"formula": "Ag3Zn3Ga2", "space_group": "C2/m", "property": "plasma frequency and Fermi velocity", "method": {"name": "r²SCAN", "program": "The DFT code and BoltzTraP2 26.3.1", "known_error": "In our tests on 28 metals, its plasma frequencies missed the measured ones by 13% in the median and were mostly too high, most of all in the magnets Fe and FeSn, at 1.7 and 2.6 times the measured."}, "notes": ["BoltzTraP2 interpolated the bands from 3302 irreducible k-points. The sums over the Fermi surface are at 300 K, without spin–orbit coupling. The plasma frequency is Drude's, unscreened. All electrons are taken to have one mean free path λ, which isn't calculated. Correlations that make electrons heavier are left out."], "structure": {"cell": {"a": 17.581, "b": 3.31, "c": 4.445, "beta": 91.83}, "sites": [["Ag", "2a", 0, 0, 0], ["Ag", "4i", 0.1202, 0, 0.5255], ["Zn", "2d", 0, 0.5, 0.5], ["Zn", "4i", 0.3785, 0, 0.966], ["Ga", "4i", 0.2525, 0, 0.2493]], "relaxed_in": "r²SCAN", "starting_structure": "a calculated one from the Alexandria database"}, "values": {"plasma_frequency_eV": 7.64, "rms_fermi_velocity_1e5_m_per_s": 11.8, "resistivity_times_mean_free_path_1e-16_ohm_m2": 10.3, "lowest_plasma_frequency_eV": 7.33, "highest_plasma_frequency_eV": 7.86, "resistivity_times_mean_free_path_along_best_axis_1e-16_ohm_m2": 9.65, "resistivity_times_mean_free_path_along_worst_axis_1e-16_ohm_m2": 11.2}, "ground_state": {"method": "r²SCAN", "program": "dft", "energy_above_hull_meV_per_atom": 59, "magnetic_order": "none"}, "notes_on_the_results": {"notes": ["The plasma frequency is 7.86 eV at 37° from the normal to the ab plane, 7.73 along b and 7.33 at 23° from [10−1], with a root mean square of 7.64. On their own k-mesh, these sums have 0.26 states per eV and atom at the Fermi level.", "The resistivity times λ is 9.65 × 10⁻¹⁶ Ω m² at 32° from the normal to the ab plane, 10.2 along b and 11.2 at 18° from [10−1], with a harmonic mean of 10.3."]}, "run_times": {"this_property": ["r²SCAN single point with band energies, 9 runs (8 atoms, 405 k-points): from 7 s (bands at 432 k-points) to 20 s (bands at 1,100 k-points) on 16 vCPUs (AMD EPYC), summing to 2.2 min.", "BoltzTraP2, band interpolation and Boltzmann transport, 3 runs (8 atoms, 5 bands): from 11 s (432 irreducible k-points) to 16 s (1,170 irreducible k-points) on 4 vCPUs (AMD EPYC), summing to 40 s.", "BoltzTraP2, band interpolation and Boltzmann transport (8 atoms, 5 bands, 3,302 irreducible k-points): 36 s on 32 vCPUs (AMD EPYC).", "Together these used 58 vCPU-minutes."]}}